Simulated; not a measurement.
{"formula": "Cu2WSe4", "space_group": "P-42m", "property": "piezoelectric response", "method": {"name": "r²SCAN+rVV10, from the Berry phases and stresses of strained cells, the Born charges and the vibrations at Γ, at 0 K, with the response to a field in r²SCAN", "program": "dft", "known_error": "In our tests of r²SCAN on three crystals like wurtzite, d₃₃ was 2 to 20% from the measured one, and a soft crystal's coefficients, or those whose electrons' and atoms' parts largely cancel, can be much further off."}, "notes": ["The coefficients are the independent ones of one domain, in Voigt's notation, with x along a and y in the plane of a and b. e is for a held strain, and d for a free crystal. Both change sign in the inverted crystal.", "The values leave out spin–orbit coupling.", "The remaining notes are on the crystal's structure and ground state.", "r²SCAN+rVV10 puts Cu's and Ag's filled d levels too high, so such a compound's gap is typically 0.6 to 1.1 eV too narrow, and can close."], "caution": "Some of these results are doubtful; see the notes after them.", "structure": {"cell": {"a": 5.511, "c": 5.514}, "sites": [["Cu", "2e", 0.5, 0, 0], ["W", "1a", 0, 0, 0], ["Se", "4n", 0.2433, 0.2433, 0.2559]], "relaxed_in": "r²SCAN+rVV10", "starting_structure": "a calculated one from the Alexandria database"}, "values": {"largest_longitudinal_e_C_per_m2": 0.07, "largest_longitudinal_d_pC_per_N": 2.7, "largest_shear_d_pC_per_N": 6.1, "size_of_hydrostatic_d_pC_per_N": 0.0, "largest_longitudinal_g_mV_m_per_N": 43.4, "largest_thickness_coupling_k2_percent": 0.3, "largest_shear_thickness_coupling_k2_percent": 0.8, "largest_clamped_film_e31f_C_per_m2": 0.15, "largest_harvesting_figure_GPa": 0.42, "e_C_per_m2": {"e14": 0.04, "e36": 0.12}, "d_pC_per_N": {"d14": 3.9, "d36": 6.1}, "elastic_constants_GPa": {"C11": 95.0, "C12": 14.5, "C13": 9.1, "C33": 28.8, "C44": 9.1, "C66": 19.8}}, "ground_state": {"method": "r²SCAN+rVV10", "program": "dft", "energy_above_hull_meV_per_atom": 14, "magnetic_order": "none"}, "notes_on_the_results": {"notes": ["The longitudinal e is largest in size along (x, y, z) = (0.58, 0.58, 0.58), at +0.07 C/m². Of that, −0.24 comes from the electrons with the atoms held, and +0.31 from the atoms' shifts, to which the vibration at 304 cm⁻¹ (56% Se and 36% W, by kinetic energy) gives +0.21.", "A plate's most nearly longitudinal thickness vibration has a coupling k² of up to 0.3%, with the plate's normal along (x, y, z) = (0.46, 0.46, 0.76). Along it, the static permittivity with the cell held is 6.5, and the stiffness against stretching is 36 GPa. A shear thickness vibration's k² is up to 0.8%, with the normal along (x, y, z) = (0.61, 0.00, 0.80). Its motion is along (x, y, z) = (0.00, 1.00, 0.00), with an e of 0.08 C/m² in size and a stiffness at zero field of 13.0 GPa. The static permittivity along that normal is 6.4.", "In a film that its substrate holds in the plane, the transverse coefficient e₃₁,f, which is the charge on its faces for a stretch in the plane, is up to 0.15 C/m² in size, with the film's normal along (x, y, z) = (0.32, 0.32, 0.89). With that normal, e₃₁,f is −0.15 C/m² for a stretch along (x, y, z) = (0.71, −0.71, 0.00), against +0.01 for one across that. Of the −0.15, +0.21 comes from the electrons with the atoms held, and −0.36 from the atoms' shifts. The harvesting figure e₃₁,f²/ε is up to 0.42 GPa, with the normal along (x, y, z) = (0.29, 0.29, 0.91), where the film's relative permittivity is 6.0.", "In size, the largest longitudinal d is 2.7 pC/N, along (x, y, z) = (0.58, 0.58, 0.58). The largest voltage coefficient g of a plate with electrodes on its faces, which is d over the free crystal's permittivity, both along its normal, is 43.4 mV m/N, along (x, y, z) = (0.56, 0.56, 0.62). The largest shear coefficient of any cut is 6.1 pC/N in size, with the field along c, and the shear in the plane normal to the field. The crystal isn't polar, so an equal pressure on all sides gives no polarisation.", "The electrons' and the atoms' parts largely cancel, so e and the figures that follow from it are rough.", "The remaining notes are on the crystal's structure and ground state.", "Another structure of this formula, one from the Materials Project in space group I-42m, lies 8 meV per atom below the crystal."]}, "run_times": {"this_property": ["r²SCAN+rVV10 finite-difference Γ-point phonons with their ground state (7 atoms, 5×5×5 k-mesh): 28 s on 16 vCPUs (AMD EPYC).", "r²SCAN DFPT permittivity and Born charges with their ground state (7 atoms, 5×5×5 k-mesh, further k-points of its own for the field's response): 28 s on 16 vCPUs (Intel Xeon).", "r²SCAN+rVV10 single point with Berry-phase polarisation, 5 runs (7 atoms, 6×6×6 k-mesh): 9 to 19 s each on 4 vCPUs (AMD EPYC), summing to 70 s.", "Together these used 20 vCPU-minutes."]}}